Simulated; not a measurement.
{"formula": "Sc5Sb2As", "space_group": "Pnma", "property": "electric field gradients and quadrupole couplings", "method": {"name": "r²SCAN", "program": "dft", "known_error": "In our tests on 74 crystals, none a known magnet or with a U, 83 quadrupole couplings lay typically 10% from the measured ones, but small ones can be far off, and in four salts with nearly degenerate d orbitals Fe's Mössbauer splittings were mostly 1.6 to 3 times too large."}, "notes": ["The gradients are for atoms at rest. Vzz is the tensor's principal value of largest size. A coupling is the size of eQVzz/h, for the isotope's tabulated quadrupole moment Q (Stone, IAEA, INDC(NDS)-0833, 2021). A site's number counts its element's sites in the structure's order.", "Spin–orbit coupling is left out, which can move the gradients at and beside Sb. In our tests it moved some heavy elements' by next to nothing, and Bi's in Bi₂Se₃ by over half.", "The gradients are those of the magnetic state, whose order, uneven filling of the orbitals or slight distortion can give a site a gradient or an asymmetry that the structure's symmetry forbids. Where it makes a site's atoms differ, the largest is given. An NQR line leaves out the hyperfine field of that order, which would split it."], "caution": "Some of these results are doubtful; see the notes after them.", "structure": {"cell": {"a": 11.14, "b": 8.492, "c": 7.456}, "sites": [["Sc", "4c", 0.0028, 0.25, 0.0344], ["Sc", "4c", 0.2136, 0.25, 0.3412], ["Sc", "4c", 0.2908, 0.25, 0.8602], ["Sc", "8d", 0.064, 0.0554, 0.6869], ["Sb", "8d", 0.1732, 0.5107, 0.0707], ["As", "4c", 0.4789, 0.25, 0.0843]], "relaxed_in": "r²SCAN", "starting_structure": "a guess, made by putting other elements into another crystal's structure, and relaxing or resizing it with learned potentials"}, "values": {"sites": {"Sc1": {"Vzz_1e21_V_per_m2": 1.9, "asymmetry": 0.98, "isotope": "45Sc", "quadrupole_coupling_size_MHz": 10.1, "highest_NQR_line_MHz": 1.94}, "Sc2": {"Vzz_1e21_V_per_m2": -1.35, "asymmetry": 0.99, "isotope": "45Sc", "quadrupole_coupling_size_MHz": 7.17, "highest_NQR_line_MHz": 1.38}, "Sc3": {"Vzz_1e21_V_per_m2": -3.58, "asymmetry": 0.26, "isotope": "45Sc", "quadrupole_coupling_size_MHz": 19.1, "highest_NQR_line_MHz": 4.05}, "Sc4": {"Vzz_1e21_V_per_m2": -2.94, "asymmetry": 0.48, "isotope": "45Sc", "quadrupole_coupling_size_MHz": 15.6, "highest_NQR_line_MHz": 3.27}, "Sb": {"Vzz_1e21_V_per_m2": -5.17, "asymmetry": 0.77, "isotope": "121Sb", "quadrupole_coupling_size_MHz": 67.8, "highest_NQR_line_MHz": 18.6}, "As": {"Vzz_1e21_V_per_m2": 4.54, "asymmetry": 0.17, "Vzz_axis": "at 64° to its shortest bond (to Sc)", "isotope": "75As", "quadrupole_coupling_size_MHz": 34.1, "highest_NQR_line_MHz": 17.2}}}, "ground_state": {"method": "r²SCAN", "program": "dft", "energy_above_hull_meV_per_atom": 0, "magnetic_order": "ferromagnetic", "kind_of_order_is_decided_in_this_method": false}, "notes_on_the_results": {"notes": ["By Löwdin's projections, As's p orbital along the axis of Vzz holds 1.37 electrons, and the two across it 1.40 each on average. These counts move charge from anions to cations, so they compare only between sites with like neighbours, and to about 0.03 electron. In our tests an imbalance of under 0.2 electron followed the gradient poorly.", "At Sc1, Sc2, Sc3, Sc4 and Sb, a coarser mesh of k-points may change the gradient by up to a quarter, or by 0.04 × 10²¹ V/m² where it is small.", "Where the asymmetry is near 1, Vzz's sign and axis say little.", "The remaining notes are on the crystal's structure and ground state.", "The magnetic order is undecided, since the lowest states are too close to rank with confidence. DFT often gives a metal weak moments that the real one lacks, so this one's may not be real."]}, "run_times": {"this_property": ["r²SCAN single point with electric field gradients, 2 runs (32 atoms, spin-polarised): 3.8 min (144 k-points) and 4.1 min (72 k-points) on 16 vCPUs (Intel Xeon).", "r²SCAN single point (32 atoms, 144 k-points, spin-polarised): 7.0 min on 16 vCPUs (Intel Xeon).", "Together these used 4.0 vCPU-hours."]}}